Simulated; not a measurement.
{"formula": "Rb2Cd2(SO4)3", "space_group": "P2_13", "property": "band gap under pressure", "method": {"name": "r²SCAN, from cells of slightly less and more volume with the shape and atoms relaxed, at 0 K", "program": "dft", "known_error": "In our tests of r²SCAN on nine mostly stiff crystals without moments, the gap's dE/d ln V was on average 1.0 eV from the measured one and its dE/dP 7 meV per GPa, though a soft crystal's error per GPa can be many times that."}, "notes": ["The remaining notes are on the crystal's structure and ground state.", "The gap in r²SCAN is typically 20 to 30% too narrow, by our tests."], "caution": "Some of these results are doubtful; see the notes after them.", "structure": {"cell": {"a": 10.402}, "sites": [["Rb", "4a", 0.0653, 0.0653, 0.0653], ["Rb", "4a", 0.3047, 0.3047, 0.3047], ["Cd", "4a", 0.5836, 0.5836, 0.5836], ["Cd", "4a", 0.8356, 0.8356, 0.8356], ["S", "12b", 0.0242, 0.7364, 0.1267], ["O", "12b", 0.0075, 0.599, 0.156], ["O", "12b", -0.0037, 0.8115, 0.2449], ["O", "12b", 0.0259, 0.9344, 0.78], ["O", "12b", 0.0827, 0.1579, 0.7614]], "relaxed_in": "r²SCAN", "starting_structure": "a measured one from the Crystallography Open Database"}, "values": {"gap_slope_with_pressure_meV_per_GPa": null, "gap_slope_with_log_volume_eV": null, "least_direct_gap_slope_with_log_volume_eV": null, "hydrostatic_bulk_modulus_GPa": 37.9}, "ground_state": {"method": "r²SCAN", "program": "dft", "energy_above_hull_meV_per_atom": 0, "band_gap_eV": 4.76, "magnetic_order": "none"}, "notes_on_the_results": {"notes": ["With 2% less and more volume (steps of 0.02 in ln V), and the shape and atoms relaxed, the pressure changes by +0.76 and −0.76 GPa, which is a bulk modulus of 37.9 GPa.", "The r²SCAN gap changes by +64 meV when squeezed and by −91 meV when stretched. Those make no single slope. The squeezed side alone gives a dE/d ln V of −3.20 eV and the stretched side −4.56, and neither counts as a result.", "The least direct gap changes by +52 meV when squeezed and by −100 meV when stretched. Those make no single slope. The squeezed side alone gives a dE/d ln V of −2.62 eV and the stretched side −4.99, and neither counts as a result."]}, "run_times": {"this_property": ["r²SCAN relaxation in a fixed cell, 3 runs (76 atoms, 32 k-points): from 57 s (1 step) to 2.3 min (6 steps) on 16 vCPUs (Intel Xeon), summing to 5.2 min.", "r²SCAN single point with band energies, 3 runs (76 atoms, 3×3×3 k-mesh, bands at 25 k-points): 90 s to 2.5 min each on 16 vCPUs (Intel Xeon), summing to 5.8 min.", "Together these used 2.9 vCPU-hours."]}}